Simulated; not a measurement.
{"formula": "Y5Ir2Ag2", "space_group": "Cmce", "property": "orbital make-up of the electronic states", "method": {"name": "r²SCAN, with Löwdin's projections of the states", "program": "our DFT code", "known_error": "In our tests on 61 crystals, our DFT code and VASP agreed within 0.05 eV on a centre and 1 point on a share nine times in ten, but another choice of orbitals often changes a share by 10 to 60% of itself, and typically moves a centre by 0.1 eV, or by 0.3 for an early metal's d and 0.7 for a metal's p."}, "notes": ["Our DFT code projects the states on free atoms' orbitals, made orthogonal by Löwdin's method, and our own script averages over energy, so counts and shares are approximate.", "A shell's centre is the mean energy of the middle 80% of its filled states, over all its element's atoms, and its marks are the means around their 10% and 90% points. Its count includes its share of the bonds, so a formally empty shell has one too.", "Energies are from the Fermi level, and states are counted down to −12 eV, or −17 for Y 4d. A shell may have gaps between its marks, so its centre is a mean and needn't be a level. Weight in a distant band can pull a mark far out, and the centre too.", "Densities of states are of both spins, and are converged to about 5%, except beside narrow peaks and in dips. Those at the Fermi level are averaged over about 0.1 eV, so beside a steep edge they take in its tail.", "The rest of the states lies in shells that aren't named, such as most elements' outer s, or in no orbital, as between the atoms. Most metals' empty p shells aren't projected on, so their neighbours' counts and shares take in part of that weight.", "The d shell of Y is wide enough to take in part of the neighbours' states, so its weight in the filled states and at the Fermi level can be too high.", "These states are calculated without spin–orbit coupling, which would split Ir 5d."], "values": {"filled_shells": {"Y 4d": {"electrons_per_atom": 2.0, "centre_eV": -2.16, "lower_mark_eV": -4.5, "upper_mark_eV": -0.2}, "Ir 5d": {"electrons_per_atom": 8.2, "centre_eV": -2.71, "lower_mark_eV": -3.7, "upper_mark_eV": -1.5}, "Ag 4d": {"electrons_per_atom": 9.7, "centre_eV": -5.24, "lower_mark_eV": -5.4, "upper_mark_eV": -5.0}}, "states_at_the_fermi_level_per_eV_per_atom": 0.84, "mean_states_per_eV_per_atom_in_ranges_from_the_fermi_level": {"−1.5 to 0 eV": 0.55, "−0.3 to 0 eV": 0.7, "0 to 0.3 eV": 0.76, "0 to 1.5 eV": 0.92}, "shares_at_the_fermi_level_percent": {"Y 4d": 69, "Ir 5d": 7, "Ag 4d": 1, "the rest": 22}, "states_at_the_fermi_level_per_eV_per_atom_of_its_element": {"Y 4d": 1.05, "Ir 5d": 0.27, "Ag 4d": 0.052}}, "structure": {"cell": {"a": 15.485, "b": 7.401, "c": 7.636}, "sites": [["Y", "4a", 0, 0, 0], ["Y", "16g", 0.1264, 0.1721, 0.3264], ["Ir", "8f", 0, 0.1287, 0.6318], ["Ag", "8d", 0.212, 0, 0]], "relaxed_in": "r²SCAN", "starting_structure": "a calculated one from the Alexandria database"}, "ground_state": {"method": "r²SCAN", "program": "our DFT code", "energy_above_hull_meV_per_atom": 49, "magnetic_order": "none"}, "notes_on_the_results": {"notes": ["Within 1.5 eV of the Fermi level the density of states, per eV and atom and averaged over about 0.1 eV, is highest (1.30) at +0.75 eV. Within 1.5 eV of the Fermi level it is lowest (0.39) at −0.65 eV."]}, "run_times": {"this_property": ["Our DFT code, r²SCAN single point with density of states (18 atoms, 180 k-points, 900-point k-mesh for the density of states): 2.3 min on 16 vCPUs (Intel Xeon)."]}}